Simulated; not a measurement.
{"property": "adsorption energy", "adsorbate": "SiH4", "adsorbate_name": "silane", "adsorbate_formula": "H4Si", "surface": "bare C54-TiSi₂(001)", "series": ["Adsorption of the hydrides of Si, P, S and Cl on bare C54-TiSi₂(001), changing the element", "Adsorption of the chlorosilanes on bare C54-TiSi₂(001), changing the number of Cl", "Adsorption of the methylsilanes on bare C54-TiSi₂(001), changing the number of methyl groups", "Adsorption of the dimethylaminosilanes on bare C54-TiSi₂(001), changing the number of amino groups", "Adsorption of SiHx on bare C54-TiSi₂(001), changing the number of H", "Adsorption of the compounds SiX4 on bare C54-TiSi₂(001), changing the ligands", "Adsorption of the compounds MH4 on bare C54-TiSi₂(001), changing the central atom M", "Adsorption of SiH4 on bare silicides and aluminides, changing the compound"], "definition": "The energy of the slab with one adsorbate, less those of the relaxed clean slab and the free adsorbate, so that a negative one means binding. It has no zero-point, thermal or spin–orbit term.", "method": "Plane-wave PAW DFT, with a dipole correction and Gaussian smearing of 0.2 eV, extrapolated to none. r²SCAN+rVV10 relaxed the slabs at a cutoff of 570 eV with a shifted 2×2 mesh, and their energies are single points with a Γ-centred 3×3 mesh. rev-vdW-DF2, vdW-DF2, optB88-vdW and RPBE each relaxed the lowest structure and its references again, with no search of its own (so a looser form may be lower in it) and with the slab scaled to its own lattice, at 510 eV (570 for vdW-DF2 and optB88-vdW). The free adsorbate is in a box, at Γ with 0.01 eV of smearing. The DFT code's cutoffs are the middle of a smooth edge, and its single points have its search for lower electronic states. The slab's runs have no spin.", "slab": "The slab was cut from the bulk crystal, with 4 atomic layers. The lowest 2 are held at the bulk's places. Its cell has 32 Ti and 64 Si, and one adsorbate on one side, which is 0.64 per nm².", "search": "The learned potential PET-MAD with D3 and another learned potential proposed poses from 208 starts and 48 further moves. DFT took a few steps in 10 trials, and went on to relax 3. The search was for the whole molecule, and didn't look for its reactions, whose products may lie much lower. Starts were put in contact, so a barrier may lie between the gas and a structure here.", "known_errors": "This sort of face wasn't checked against measurements. On others r²SCAN+rVV10 mostly bound small adsorbates too strongly, with mean errors of 23% for atoms, radicals and CO on bare metals, 31% for other molecules there and 41% on bare conducting compounds. Against the RPA on its own structures, on Cu, Ru, Mo and TiN, r²SCAN+rVV10 bound molecules more strongly by 0.42 eV on average (44%, in 38 cases), and atoms and radicals by 0.45 eV (12%, in 17). rev-vdW-DF2 did so by 21% and 13%. In 70 random cases, two searches that were at least as thorough as this one differed by over 0.05 eV in five (by up to 1.2 eV, or about 50%), and in a sixth only one of them found a minimum with the molecule whole. So a lower structure is missed in a few per cent or more. In 25 cases, 1.3 to 2 times the area moved the energy by 0.02 eV on average (1%), and 0.19 at most. On ten metallic faces two more held layers moved CO's and O's energies by 0.06 eV on average (2%), and by 0.13 at most.", "notes": ["This four-layer slab takes a slight (2×1) distortion, which is calculated and not a measured one.", "The energies here count from a higher, metastable form."], "doubts": ["Some of these results are doubtful; see the notes after them."], "adsorption_energy_eV": {"r²SCAN+rVV10": -1.02, "rev-vdW-DF2": -0.95, "vdW-DF2": null, "optB88-vdW": -0.98, "RPBE": -0.37}, "why_null": {"vdW-DF2": "The slab doesn't keep its form in that functional, where atoms of the clean one moved by up to 1.1 Å."}, "agreement": "The 4 functionals agree on the sign. They span 0.65 eV, or 64% of r²SCAN+rVV10's value.", "log10_of_the_desorption_rate_per_s": {"about": "Only an estimate, which takes the binding energy for the barrier. Its prefactor of 1e15 per second is assumed, and could be off by two or three powers of ten. Each 0.1 eV of error in the energy is about another, and r²SCAN+rVV10 mostly binds too strongly, so the true rate is probably higher, and may lie outside the range. A reaction may come first.", "150 °C": {"r²SCAN+rVV10": 3, "range_over_the_functionals": [3, 11]}, "300 °C": {"r²SCAN+rVV10": 6, "range_over_the_functionals": [6, 12]}}, "in_r²SCAN+rVV10": {"geometry": {"about": "A bond here is a distance within 0.4 Å of the sum of two covalent radii, or 0.3 Å with H.", "binding": "2 of its H are each bonded to 1 Ti of the surface; its Si is bonded to 1 Ti of the surface.", "bonds_to_the_surface": {"adsorbate H (which had bonds to 1 Si) to surface Ti": {"ang": [1.85, 1.93], "bond_index_ICOBI": [0.35, 0.26]}, "adsorbate Si (which had bonds to 4 H) to surface Ti": {"ang": [2.65], "bond_index_ICOBI": [0.35]}}, "height_of_its_lowest_Si_over_the_outermost_Si_and_Ti_ang": 2.07, "its_most_changed_bonds_free_and_adsorbed_ang": {"Si–H": [[1.481, 1.731], [1.481, 1.691], [1.481, 1.498], [1.481, 1.496]]}, "largest_move_in_the_slab_but_for_H_ang": {"Si": 0.34}, "shortest_distance_to_its_periodic_images_ang": 9.4}, "parts_of_the_energy_eV": {"straining_the_slab": 0.35, "straining_the_adsorbate": 2.16, "joining_the_two_in_those_shapes": -3.53}, "rVV10's_term_within_the_whole_eV": -0.22, "bader_charges_e": {"net_on_the_adsorbate's_atoms": -0.67, "at_its_closest_bonds_before_and_after": {"adsorbate Si (which had bonds to 4 H)": [2.77, 1.98], "adsorbate H (which had bonds to 1 Si)": [-0.69, -0.64], "surface Ti": [1.23, 1.32]}}, "dipole_of_the_free_adsorbate_debye": 0.0, "work_function_clean_and_covered_eV": [3.84, 4.17], "d_band_centre_of_the_clean_site_from_the_fermi_level_eV": {"Ti": 0.96}, "vibrations": {"about": "Harmonic and unscaled. The slab is fixed but for atoms bonded to the adsorbate (unless 6.5 or more times as heavy as their partner), so some modes are partly the slab's. The zero-point change is with all of it fixed. The adsorbed list has only modes with over 12% of their kinetic energy on the adsorbate. Modes against the surface are rough, and those under 100 cm⁻¹ aren't listed.", "free_per_cm": [2243, 2243, 2242, 2233, 977, 977, 908, 907, 907], "adsorbed_per_cm": [2120, 2110, 1447, 1366, 1094, 964, 883, 853, 674, 651, 434, 393, 299, 196, 116, 108], "change_of_zero_point_energy_on_adsorption_eV": -0.01}, "other_relaxed_structures": [{"binding": "2 of its H are each bonded to 1 Ti of the surface; its Si is bonded to 2 Si and 2 Ti of the surface.", "closest_bonds": ["adsorbate H (which had bonds to 1 Si) to surface Ti, 1.87 Å", "adsorbate H (which had bonds to 1 Si) to surface Ti, 1.87 Å"], "energy_from_the_same_zero_eV": -0.9}, {"binding": "It is split into SiH3 (bonded to the surface's Si and Ti) and H (bonded to the surface's Si). Within the adsorbate 1 Si–H bond opened.", "energy_from_the_same_zero_eV": -0.62}], "structure": {"about": "In Å, from the slab's nearest atom, with z along the outward normal.", "cell_ang": [[12.547, 0.0, 0.0], [-1.763, 12.492, 0.0], [0.0, 0.0, 23.0]], "adsorbate": ["Si 1.72 0.63 1.92", "H 1.39 1.78 2.82", "H 3.29 1.18 1.66", "H 0.08 0.07 1.85", "H 2.19 -0.48 2.81"], "nearest_atoms_of_the_slab": ["Ti 0.00 0.00 0.00", "Ti 4.13 1.51 -0.05", "Si 1.46 2.17 -0.21", "Si 2.46 -0.78 -0.21", "Si 4.99 -0.97 -0.16", "Si -1.08 2.44 -0.15", "Si 3.26 4.18 -0.10", "Si 0.75 -2.85 -0.05", "Si -1.80 -2.19 -0.17", "Si -3.11 0.54 -0.19"]}}, "as_the_other_functionals_relaxed_it": {"rev-vdW-DF2": {"lattice_longer_by_percent": 0.6, "binding": "Its Si is bonded to 1 Ti of the surface; 2 of its H are each bonded to 1 Ti of the surface.", "bond_from_its_Si_to_Ti_ang": 2.66}, "optB88-vdW": {"lattice_longer_by_percent": 1.0, "binding": "Its Si is bonded to 1 Ti of the surface; 2 of its H are each bonded to 1 Ti of the surface. Within the slab 2 Si–Si and 2 Si–Ti bonds opened and 1 Si–Si bond formed.", "bond_from_its_Si_to_Ti_ang": 2.65}, "RPBE": {"lattice_longer_by_percent": 1.3, "bond_from_its_H_to_Ti_ang": 1.87}}, "orbital_levels_from_the_vacuum_eV": {"about": "An empty level within 1.2 eV of the vacuum is left out.", "r²SCAN+rVV10": {"free_adsorbate": {"highest_filled": -8.83}}}, "notes_on_the_results": {"doubts": ["In optB88-vdW the adsorbate moved the slab otherwise than in r²SCAN+rVV10, by up to 0.9 Å."]}, "runs_below": "They are those on the slab with its adsorbate, and any that ran out of memory. The references' had like inputs, and are left out with their warnings. The first steps were stopped after six on purpose, which the DFT code can call a failure.", "run_times": ["relaxations with a learned potential, and not DFT (101 atoms): 15 s on one shared H100.", "search for poses with the learned potential PET-MAD-S 1.6.0 and D3 (101 atoms): 982 s on 16 vCPUs (AMD EPYC).", "r²SCAN+rVV10 first steps from several poses in the DFT code, 3 runs (101 atoms): 444 to 819 s each on 8 vCPUs (AMD EPYC).", "r²SCAN+rVV10 relaxation, 2 runs (101 atoms): 168 to 316 s each on 8 vCPUs (AMD EPYC).", "r²SCAN+rVV10 forces at displaced structures, for vibrations, in the DFT code (101 atoms): 2,779 s on 8 vCPUs (AMD EPYC).", "run in the DFT code that needed more memory, 2 runs: 457 to 500 s each on 8 vCPUs (AMD EPYC).", "r²SCAN+rVV10 single point (101 atoms): 404 s on 16 vCPUs (AMD EPYC).", "r²SCAN+rVV10 single point, 2 runs (101 atoms): 427 to 438 s each on 8 vCPUs (AMD EPYC).", "rev-vdW-DF2 relaxation (101 atoms): 209 s on 8 vCPUs (AMD EPYC).", "rev-vdW-DF2 single point (101 atoms): 92 s on 8 vCPUs (AMD EPYC).", "vdW-DF2 relaxation (101 atoms): 917 s on 8 vCPUs (AMD EPYC).", "vdW-DF2 single point (101 atoms): 140 s on 8 vCPUs (AMD EPYC).", "optB88-vdW relaxation (101 atoms): 326 s on 8 vCPUs (AMD EPYC).", "optB88-vdW single point (101 atoms): 127 s on 8 vCPUs (AMD EPYC).", "RPBE relaxation (101 atoms): 115 s on 8 vCPUs (AMD EPYC).", "RPBE single point (101 atoms): 106 s on 8 vCPUs (AMD EPYC)."]}